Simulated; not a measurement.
{"material": "Pbcn FeAl₃Si₂(001) on P-6m2 NbN(10-12)", "family": "joints between two conductors", "design": {"substrate": "NbN P-6m2", "film": "FeAl3Si2", "fit": 1}, "method": "One abrupt interface between two stoichiometric slabs in vacuum, at 0 K, with the film strained to the substrate. Each crystal was relaxed beforehand in r²SCAN+rVV10 in VASP. The learned potential PET-MAD ranked its faces and endings, and with D3 chose the arrangement, and but for a ferromagnet set the film's thinning and inner displacements and each slab's far face, which DFT holds as they are. r²SCAN+rVV10 in our DFT code (PAW, 480 eV, dipole correction) relaxed up to 6 Å on each side of the interface, and the same atoms of each slab alone, for up to three pairs of endings. The values are those of the pair with the highest work of separation less what its two cuts cost in the potential.", "check_against_measurements": {"summary": "The works were compared with published values for 30 pairs. The 6 pairs of solid elements, whose values rest on estimated surface energies, were 0.27 J/m² off (root mean square), but the 24 of a metal on a carbide, nitride or boride, mostly measured as liquid drops and then raised by 28% (the median by which the solid metals' calculated surface energies exceed their liquids' measured surface tensions), were 1.3 J/m² too high on average, and their differences hardly beat predicting none (1.15 against 1.26 J/m²). The work functions of 41 faces, nearly all of elements, were 0.31 eV off, and 0.11 eV too low on average. Works between other compounds, and the distance, are unchecked. About a fifth of the library was added after this comparison: most of its magnets, ordered alloys and semimetals, every crystal of over 24 atoms, and those with Pr, Nd or a noble gas.", "properties": {"work of separation": {"bar": "missed, with an error in a change of 1.18 J/m², against a bar of 0.45 and 1.44 for predicting no change", "least_change_taken_as_resolved": "1.45 J/m²"}, "contact potential": {"bar": "missed, with an error in a change of 0.41 eV, against a bar of 0.30 and 0.82 for predicting no change", "least_change_taken_as_resolved": "0.45 eV"}}}, "known_limit": "Where a line on other endings gives only their values, their warnings weren't printed. Such an ending may have a field, charge in its bands, next to no gap or rearranged atoms, as about half of those in a test of junctions did.", "warnings": ["Nothing tests whether the two crystals would react, or whether this interface could be grown. Other faces, endings or oxygen contents can give very different values."], "substrate": {"formula": "NbN", "space_group": "P-6m2", "lattice_lengths_A": [2.948, 2.948, 2.873], "face": "(10-12)", "cells_in_the_ending": 1, "outer_planes_before_relaxing": "Nb, N at 0.8 Å, Nb at 1.3 Å, N at 2.1 Å", "bare_work_function_eV": 4.03}, "film": {"formula": "FeAl3Si2", "space_group": "Pbcn", "lattice_lengths_A": [6.012, 6.014, 9.382], "face": "(001)", "cells_in_the_ending": 1, "outer_planes_before_relaxing": "Al, Al₂Si₂ at 1.4 Å, Fe₂ at 2.3 Å", "bare_work_function_eV": 4.75}, "fit": "1 cell of FeAl₃Si₂(001) on 2 of NbN(10-12), with [100] along [10-1-1], in 34.5 Å² and 76 atoms; the film is strained by −2.0% and −2.5% in the plane and +1.2% along its normal", "values": {"work_of_separation_J_per_m2": 3.87, "shortest_distance_across_A": 2.11, "contact_potential_eV": 0.71}, "standard_errors": {"work_of_separation_J_per_m2": 0.06, "contact_potential_eV": 0.02, "shortest_distance_across_A": 0.01}, "definitions": {"work_of_separation_J_per_m2": "The energy to part the interface into two relaxed slabs, with the film still strained.", "shortest_distance_across_A": "The shortest distance between an atom of the substrate and one of the film.", "contact_potential_eV": "The film's work function less the substrate's, on the bare faces that join.", "standard_errors": "Rough allowances for tied endings, a field in a slab or charge in r²SCAN's bands. They aren't statistical, and leave out the method's own error."}, "search": ["the learned potential PET-MAD, with D3's dispersion, relaxed 96 placings of 6 pairs of endings, and has a work of separation of 4.40 J/m² for this one", "NbN ends, before relaxing and in one cell of its face, in Nb, N at 0.8 Å, Nb at 1.3 Å, N at 2.1 Å", "FeAl₃Si₂ ends, before relaxing and in one cell of its face, in Al, Al₂Si₂ at 1.4 Å, Fe₂ at 2.3 Å"], "other_endings": ["in the same DFT with FeAl₃Si₂ ending in Al₂, Al₂Si₂ at 1.4 Å, Fe₂ at 2.3 Å, which ranks 0.09 J/m² behind: contact potential +0.67 eV and work of separation 3.75 J/m²", "in the same DFT with FeAl₃Si₂ ending in Al₂Si₂, Fe₂ at 1.1 Å, Al₂Si₂ at 2.0 Å, which ranks 0.15 J/m² behind: contact potential +0.17 eV and work of separation 3.68 J/m²", "another pair of endings ties with the first, in this ranking or in the potential's alone, so its values could have come first"], "bonding": "shortest distance across 2.11 Å (Al–N, the film's atom first); contacts within 1.17 times their covalent radii and 0.7 Å of both atoms' shortest: Al–N 5.8 per nm² at 2.11–2.24 Å, Si–Nb 8.7 per nm² at 2.57–2.91 Å, Al–Nb 20.3 per nm² at 2.60–3.01 Å, Fe–Nb 2.9 per nm² at 2.99 Å", "structure": {"cell_A": [[0.0, 5.859, 0.0], [-5.896, 0.0, 0.0], [0.0, 0.0, 40.32]], "symbols": "N Nb N Nb N Nb N Nb N Nb N Nb N Nb N Nb N Nb N Nb N Nb N Nb N Nb N Nb N Nb N Nb N Nb N Nb N Nb N Nb Al Al Al Si Si Fe Fe Si Si Al Al Al Al Al Al Si Si Fe Fe Si Si Al Al Al Al Al Al Si Si Fe Fe Si Si Al Al Al", "substrate_atoms": 40, "positions_from_the_learned_potential_A": [[-5.9, 4.33, 6.75], [-1.47, 3.32, 7.48], [-1.47, 1.23, 7.98], [-2.94, 5.67, 8.58], [-5.89, 3.44, 9.21], [-1.47, 1.98, 9.98], [-1.47, 5.67, 10.34], [-2.95, 4.24, 11.19], [-5.9, 2.03, 11.65], [-1.47, 0.59, 12.46], [-1.47, 4.26, 12.87], [-2.95, 2.82, 13.71], [-0.0, 0.64, 14.14], [-1.47, 5.04, 14.98], [-1.47, 2.87, 15.37], [-2.94, 1.42, 16.23], [-0.01, 5.13, 16.66], [-1.46, 3.65, 17.47], [-1.53, 1.49, 17.87], [-2.98, 5.74, 18.62], [-2.95, 4.33, 6.75], [-4.42, 3.32, 7.48], [-4.42, 1.23, 7.98], [-5.89, 5.67, 8.58], [-2.95, 3.44, 9.21], [-4.42, 1.98, 9.98], [-4.42, 5.67, 10.34], [-5.9, 4.24, 11.19], [-2.95, 2.03, 11.65], [-4.42, 0.59, 12.46], [-4.42, 4.26, 12.87], [-5.9, 2.82, 13.71], [-2.95, 0.63, 14.12], [-4.43, 5.04, 14.97], [-4.43, 2.87, 15.37], [-0.0, 1.43, 16.27], [-2.94, 5.07, 16.57], [-4.45, 3.67, 17.45], [-4.35, 1.51, 17.9], [-0.07, 0.07, 18.89], [-3.22, 2.75, 33.57], [-1.03, 1.56, 32.33], [-4.03, 0.39, 32.34], [-5.17, 3.45, 32.06], [-2.12, 4.5, 32.01], [-0.16, 5.39, 31.17], [-3.11, 2.49, 31.11], [-2.18, 0.54, 30.3], [-5.1, 1.5, 30.33], [-3.98, 4.62, 30.13], [-1.02, 3.23, 30.09], [-0.29, 5.41, 28.83], [-3.23, 2.5, 28.81], [-2.47, 0.35, 27.54], [-5.38, 1.67, 27.53], [-4.26, 4.44, 27.36], [-1.3, 3.44, 27.37], [-0.36, 5.4, 26.45], [-3.3, 2.48, 26.45], [-1.31, 1.51, 25.55], [-4.25, 0.52, 25.54], [-5.41, 3.28, 25.37], [-2.44, 4.6, 25.38], [-3.24, 2.48, 24.08], [-0.29, 5.45, 24.11], [-1.04, 1.74, 22.8], [-3.93, 0.28, 22.84], [-5.14, 3.45, 22.64], [-2.14, 4.37, 22.61], [-0.14, 5.44, 21.81], [-3.1, 2.43, 21.71], [-2.08, 0.43, 20.93], [-5.12, 1.54, 20.96], [-4.17, 4.47, 20.59], [-0.99, 3.64, 20.39], [-3.04, 2.41, 19.31]], "relaxed_positions_A": [[-5.9, 4.33, 6.75], [-1.47, 3.32, 7.48], [-1.47, 1.23, 7.98], [-2.94, 5.67, 8.58], [-5.89, 3.44, 9.21], [-1.47, 1.98, 9.98], [-1.47, 5.67, 10.34], [-2.95, 4.24, 11.19], [-5.9, 2.03, 11.65], [-1.47, 0.59, 12.46], [-1.47, 4.26, 12.87], [-2.95, 2.82, 13.7], [-0.0, 0.64, 14.15], [-1.47, 5.05, 14.96], [-1.47, 2.85, 15.37], [-2.95, 1.42, 16.21], [-0.01, 5.13, 16.66], [-1.45, 3.64, 17.44], [-1.54, 1.5, 17.87], [-2.99, 5.74, 18.61], [-2.95, 4.33, 6.75], [-4.42, 3.32, 7.48], [-4.42, 1.23, 7.98], [-5.89, 5.67, 8.58], [-2.95, 3.44, 9.21], [-4.42, 1.98, 9.98], [-4.42, 5.67, 10.34], [-5.9, 4.24, 11.19], [-2.95, 2.03, 11.65], [-4.42, 0.59, 12.46], [-4.42, 4.26, 12.87], [-5.9, 2.82, 13.71], [-2.95, 0.63, 14.13], [-4.43, 5.05, 14.96], [-4.43, 2.86, 15.37], [-0.0, 1.42, 16.26], [-2.95, 5.07, 16.56], [-4.47, 3.65, 17.44], [-4.35, 1.53, 17.92], [-0.07, 0.07, 18.89], [-3.19, 2.74, 33.61], [-1.0, 1.54, 32.38], [-4.0, 0.38, 32.39], [-5.14, 3.43, 32.11], [-2.09, 4.49, 32.05], [-0.13, 5.38, 31.22], [-3.08, 2.48, 31.16], [-2.15, 0.53, 30.35], [-5.07, 1.48, 30.37], [-3.95, 4.6, 30.17], [-1.0, 3.22, 30.14], [-0.26, 5.39, 28.88], [-3.2, 2.49, 28.85], [-2.44, 0.33, 27.59], [-5.36, 1.65, 27.58], [-4.23, 4.42, 27.4], [-1.27, 3.43, 27.41], [-0.33, 5.39, 26.5], [-3.27, 2.46, 26.5], [-1.29, 1.49, 25.6], [-4.22, 0.5, 25.59], [-5.38, 3.27, 25.42], [-2.41, 4.58, 25.42], [-3.21, 2.48, 24.12], [-0.26, 5.42, 24.14], [-1.03, 1.69, 22.84], [-3.92, 0.3, 22.88], [-5.12, 3.43, 22.66], [-2.11, 4.36, 22.6], [-0.13, 5.42, 21.84], [-3.08, 2.42, 21.73], [-2.09, 0.4, 20.96], [-5.11, 1.53, 21.0], [-4.12, 4.48, 20.66], [-0.92, 3.61, 20.4], [-3.01, 2.38, 19.31]], "largest_force_eV_per_A": 0.038}, "run_times": ["structure search with the learned potential PET-MAD and D3 (76 atoms): 307 s on 16 vCPUs (AMD EPYC).", "r²SCAN+rVV10 relaxation of a slab in our DFT code, 7 runs (36 to 76 atoms): 42 to 232 s each on 16 vCPUs (AMD EPYC, Intel Xeon).", "r²SCAN+rVV10 single point of a slab in our DFT code, 7 runs (36 to 76 atoms): 23 to 391 s each on 16 vCPUs (AMD EPYC, Intel Xeon)."]}